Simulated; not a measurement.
{"formula": "La3Se4", "space_group": "I-43d", "property": "surface energy and work function", "of": {"face": "(1 1 0)", "termination": "half a plane of Se, with La at 0.80 Å beneath it as cut"}, "method": {"name": "r²SCAN+rVV10 on a slab", "program": "dft", "known_error": "In our r²SCAN tests, work functions were 0.2 eV too low on average and up to 0.7 (37 faces of 16 crystals), and five elements' mean surface energies within 21% of measurement; compounds' are untested."}, "notes": ["The surface stress is rough: in our test on one face of a metal, it went from 0.8 to 1.9 N/m with the mesh and the thickness.", "The cut leaves half of one plane on each side, and a face that ends in a whole plane can have very different values.", "The cut breaks 20.7 La–Se (3.06 to 3.22 Å) bonds per nm², for the two new faces together.", "The slab is bare and stoichiometric. A learned potential (PET-OMat) chose its cut and starting positions, from which r²SCAN+rVV10 relaxed it. A reconstruction may have been missed, and no other thickness was tried."], "structure": {"cell": {"a": 9.057}, "sites": [["La", "12a", 0.375, 0, 0.25], ["Se", "16c", 0.0752, 0.0752, 0.0752]], "relaxed_in": "r²SCAN+rVV10", "starting_structure": "a measured one from the Crystallography Open Database", "slab": {"atoms": 28, "thickness_A": 12.8, "surface_cell": {"a": 7.84, "b": 7.84, "gamma": 109.5}}}, "values": {"surface_energy_J_per_m2": 0.96, "work_function_eV": 3.3, "tensile_surface_stress_averaged_over_directions_N_per_m": 1.0, "outer_atoms_move_out_from_slab_middle_A": {"Se": -0.04}}, "ground_state": {"method": "r²SCAN+rVV10", "program": "dft", "energy_above_hull_meV_per_atom": 6, "magnetic_order": "none"}, "notes_on_the_results": {"notes": ["Another cut of this face gives 0.91 J/m², as the mean of its two sides.", "Another cut of this face gives 0.92 J/m², as the mean of its two sides."]}, "run_times": {"this_property": ["The learned potential PET-OMat, first guess at the structure, which DFT may not use (14 atoms): 7 s on 4 vCPUs (Intel Xeon).", "The learned potential PET-OMat, screening and relaxations of candidate slabs, 3 runs (at most 112 atoms): from 54 s (1 face) to 3.4 min (9 faces) on 16 vCPUs (AMD EPYC), summing to 5.8 min.", "r²SCAN+rVV10 relaxation in a fixed cell, 8 runs (cell with vacuum): from 67 s (28 atoms, 25 k-points, 5 steps) to 3.4 min (56 atoms, 15 k-points, 6 steps) on 16 vCPUs (AMD EPYC), summing to 16 min.", "r²SCAN+rVV10 single point, 12 runs: from 57 s (14 atoms, 540 k-points) to 4.1 min (56 atoms, 28 k-points, cell with vacuum) on 16 vCPUs, summing to 24 min.", "Together these used 12 vCPU-hours.", "These runs were for 8 cuts of its faces together."]}}